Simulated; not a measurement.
{"formula": "Sr2SnSe5", "space_group": "P2_12_12", "property": "relaxed structure and ground state", "method": {"name": "LAK", "program": "VASP 6.6.1", "in_general": "The crystal is relaxed with density functional theory in VASP, a plane-wave PAW code, using LAK, a meta-GGA functional, with spin. DFT starts from a learned potential's guess (PET-MAD or PET-OMat) where that lies near the starting structure, and from the starting structure too where the guess goes far. A few collinear magnetic orders are tried wherever a moment survives, and the relaxation keeps the starting symmetry unless such an order lowers it. All this is at 0 K, for perfectly ordered crystals, without zero-point energy, spin–orbit coupling, a Hubbard U or long-range dispersion forces. VASP gives the energies, forces and stresses, and our own optimiser moves the atoms and the cell, with the stress corrected for the finite cutoff."}, "structure": {"cell": {"a": 12.297, "b": 17.029, "c": 8.832}, "sites": [["Sr", "4c", 0.1144, 0.1798, 0.2546], ["Sr", "4c", 0.1188, 0.1809, 0.7562], ["Sr", "4c", 0.2439, 0.4322, 0.244], ["Sr", "4c", 0.2485, 0.429, 0.7447], ["Sn", "4c", 0.0527, 0.6037, 0.5122], ["Sn", "4c", 0.0913, 0.6719, 0.9869], ["Se", "2a", 0, 0, 0.3518], ["Se", "2a", 0, 0, 0.842], ["Se", "2b", 0, 0.5, 0.2888], ["Se", "2b", 0, 0.5, 0.7257], ["Se", "4c", 0.0576, 0.8922, 0.507], ["Se", "4c", 0.0602, 0.8944, 0.0034], ["Se", "4c", 0.1187, 0.3262, 0.9973], ["Se", "4c", 0.1295, 0.3198, 0.4954], ["Se", "4c", 0.1267, 0.7337, 0.7236], ["Se", "4c", 0.1339, 0.75, 0.2258], ["Se", "4c", 0.2431, 0.0741, 0.512], ["Se", "4c", 0.2455, 0.5704, 0.9891]], "relaxed_in": "LAK", "starting_structure": "a measured one from the Crystallography Open Database", "before_relaxation": {"space_group": "P2_12_12", "cell": {"a": 12.057, "b": 16.583, "c": 8.639}, "sites": [["Sr", "4c", 0.1148, 0.1787, 0.2545], ["Sr", "4c", 0.1172, 0.1793, 0.7584], ["Sr", "4c", 0.2457, 0.4294, 0.2415], ["Sr", "4c", 0.247, 0.4291, 0.7404], ["Sn", "4c", 0.053, 0.6034, 0.5], ["Sn", "4c", 0.0927, 0.674, 0.9855], ["Se", "2a", 0, 0, 0.3489], ["Se", "2a", 0, 0, 0.8433], ["Se", "2b", 0, 0.5, 0.273], ["Se", "2b", 0, 0.5, 0.7204], ["Se", "4c", 0.0579, 0.8914, 0.5117], ["Se", "4c", 0.061, 0.8933, 0.0115], ["Se", "4c", 0.1179, 0.3254, 0.9945], ["Se", "4c", 0.1279, 0.3186, 0.495], ["Se", "4c", 0.1309, 0.7389, 0.723], ["Se", "4c", 0.1333, 0.7482, 0.2344], ["Se", "4c", 0.2424, 0.0731, 0.5132], ["Se", "4c", 0.2454, 0.5698, 0.9876]]}}, "values": {"volume_Å3_per_atom": 28.9, "density_g_per_cm3": 4.95, "formation_energy_eV_per_atom": -1.29, "band_gap_eV": 1.52, "least_direct_gap_eV": 1.55, "magnetic_order": "none"}, "measured": ["Measured at an unlisted temperature: a = 12.057 Å, b = 16.583 Å and c = 8.639 Å (Assoud et al., Chemistry of Materials, 2004; COD 4000404). The relaxed volume is 7.1% larger. In the measured cell, the relaxed fractional coordinates put every atom within 0.14 Å of its measured place."], "notes_on_the_results": {"notes": ["Relaxed Sr₂SnSe₅: space group P2_12_12, 64 atoms in the primitive cell, 28.90 Å³ per atom, 4.95 g/cm³", "Neighbours: Sr1, Sr2 and Sr3 have 9 Se at 3.20 to 3.75 Å. Sr4 has 9 Se at 3.23 to 3.43 Å. Sn1 has 5 Se at 2.57 to 3.03 Å. Sn2 has 4 Se at 2.55 to 2.59 Å [SnSe₄, with angles of 99 to 138°]. Se1 and Se2 have 2 Se at 2.40 to 2.41 Å (108 to 110° apart) and 4 Sr at 3.43 to 3.49 Å. Se3 and Se4 have 2 Sn at 2.66 to 2.73 Å (87 to 90° apart) and 2 Sr at 3.24 to 3.29 Å. Se5 and Se6 have 1 Se at 2.40 to 2.41 Å and 4 Sr at 3.29 to 3.36 Å. Se7, Se8, Se11 and Se12 have 1 Sn at 2.57 to 2.60 Å and 4 Sr at 3.20 to 3.38 Å. Se9 has 2 Sn at 2.59 and 3.03 Å and 3 Sr (1 at 3.32, 1 at 3.36 and 1 at 3.75 Å). Se10 has 1 Sn at 2.55 Å and 3 Sr (1 at 3.26, 1 at 3.29 and 1 at 3.38 Å). The shortest Sn–Sn distance is 3.76 Å.", "Formation energy: −1.290 eV per atom, from fcc Sr (space group Fm-3m), grey Sn (space group Fd-3m) and trigonal Se (space group P3_121).", "Magnetism: no moments survive from a start with parallel spins.", "Band gap (LAK): 1.52 eV, indirect, from a point near k = (0.33, 0, 0) to Γ. At their nearest, the two edges' k-points lie 0.17 Å⁻¹ apart. The least direct gap is 1.55 eV, at Γ. Here k is in the reciprocal axes of the conventional cell."]}, "run_times": {"this_calculation": ["The learned potential PET-MAD, first guess at the structure, which DFT may not use (64 atoms): 13 s on 4 vCPUs (AMD EPYC).", "VASP, LAK single point, 2 runs (64 atoms): 31 min (4 k-points, spin-polarised, light settings) and 41 min (12 k-points) on 16 vCPUs (AMD EPYC).", "The learned potential PET-OMat, finite-difference Hessian to precondition DFT's relaxation (64 atoms): 15 s on 4 vCPUs (Intel Xeon).", "VASP, LAK relaxation (64 atoms, 4 k-points, 7 steps): 99 min on 16 vCPUs (AMD EPYC).", "VASP, LAK single point with band energies (64 atoms, 8 k-points, bands at 44 k-points): 2.9 h on 16 vCPUs (AMD EPYC).", "Together these used 91 vCPU-hours."]}}